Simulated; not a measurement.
{"series": "Permittivity and gap: Ruddlesden–Popper Sr₂TiO₄ with n times 1 Ca for Sr, in the lowest arrangement found, stress-free", "what_changes": "the share", "about": "These values are gathered from the members' own records, and the series may have further members that aren't given here. A pair of members is compared in the methods that have both. The methods disagree on it if two put it in opposite orders, each by more than any stated margin, and it's otherwise too close to tell if one is within that margin. Signs are counted likewise. A percentage is null where the mean size is within the margin. Agreement between methods doesn't show that they're right.", "quantities": [{"quantity": "1000 over the mean static permittivity", "methods_and_checks": [{"for": ["n = 0"], "about": "DFT in VASP at 0 K, in small ordered cells, from structures that the learned potential PET-MAD proposed. Each functional has its own relaxations. A ferroelectric cell's permittivity is that of one frozen domain. So a dopant or strain that makes it more polar can lower it here, and yet raise it at room temperature, by bringing the Curie point nearer. No such permittivity has a check against measurements. Of the checks against measurements that bear on such cells, r²SCAN+rVV10 passed 2 and missed 2, as the members' records say."}, {"for": ["n = 1 in 4 formula units, Sr₇CaTi₄O₁₆", "n = 2 in 4 formula units, Sr₆Ca₂Ti₄O₁₆", "n = 4 in 4 formula units, Sr₄Ca₄Ti₄O₁₆"], "about": "DFT in VASP at 0 K, in small ordered cells, from structures that the learned potential PET-MAD proposed. Each functional has its own relaxations. A ferroelectric cell's permittivity is that of one frozen domain. So a dopant or strain that makes it more polar can lower it here, and yet raise it at room temperature, by bringing the Curie point nearer. No such permittivity has a check against measurements. Of the checks against measurements that bear on such cells, r²SCAN+rVV10 passed 2 and missed 3, as the members' records say. It missed the check of changes with doping and alloying. A doped cell is one arrangement in one shape of cell, either of which can decide the sign of a change."}], "members": [{"member": "n = 0", "r²SCAN+rVV10": 18.8, "PBEsol": 15.4, "LDA": 19.5}, {"member": "n = 1 in 4 formula units, Sr₇CaTi₄O₁₆", "note": "By formal charges, its ions' shifts give a polarisation in µC/cm² of 3.6 in r²SCAN+rVV10, 4.6 in PBEsol and 4.2 in the LDA. Its own record lists a doubt.", "r²SCAN+rVV10": 18.8, "PBEsol": 16.7, "LDA": 20.5}, {"member": "n = 2 in 4 formula units, Sr₆Ca₂Ti₄O₁₆", "note": "As the cell repeats, its added Ca atoms form endless sheets of sites under 4 Å apart. Its own record lists a doubt.", "r²SCAN+rVV10": 17.3, "PBEsol": 14.3, "LDA": 17.5}, {"member": "n = 4 in 4 formula units, Sr₄Ca₄Ti₄O₁₆", "note": "As the cell repeats, its added Ca atoms form endless sheets of sites under 4 Å apart.", "r²SCAN+rVV10": 20.3, "PBEsol": 17.2, "LDA": 21.9}], "agreement": {"margin": 0.4, "all methods": {"on_each_member's_sign": {"agree": 4, "disagree": 0}, "on_each_pair's_order": {"agree": 5, "disagree": 0, "too_close_to_tell": 1}}, "PBEsol against r²SCAN+rVV10": {"on_each_member's_sign": {"agree": 4, "disagree": 0}, "on_each_pair's_order": {"agree": 5, "disagree": 0, "too_close_to_tell": 1}, "mean_difference": -2.9, "mean_absolute_difference_as_percent_of_the_mean_size": 15.4, "mean_absolute_difference_in_changes_between_members_as_percent_of_their_mean_size": 44.4}, "LDA against r²SCAN+rVV10": {"on_each_member's_sign": {"agree": 4, "disagree": 0}, "on_each_pair's_order": {"agree": 5, "disagree": 0, "too_close_to_tell": 1}, "mean_difference": 1.05, "mean_absolute_difference_as_percent_of_the_mean_size": 5.6, "mean_absolute_difference_in_changes_between_members_as_percent_of_their_mean_size": 60.0}}}, {"quantity": "the permittivity between fields of ±1 MV/cm along the most polarisable axis", "methods_and_checks": [{"for": ["n = 0"], "about": "DFT in VASP at 0 K, in small ordered cells, from structures that the learned potential PET-MAD proposed. Each functional has its own relaxations. Of the checks against measurements that bear on such cells, r²SCAN+rVV10 passed none and missed 1, as the members' records say."}, {"for": ["n = 1 in 4 formula units, Sr₇CaTi₄O₁₆", "n = 2 in 4 formula units, Sr₆Ca₂Ti₄O₁₆", "n = 4 in 4 formula units, Sr₄Ca₄Ti₄O₁₆"], "about": "DFT in VASP at 0 K, in small ordered cells, from structures that the learned potential PET-MAD proposed. Each functional has its own relaxations. Of the checks against measurements that bear on such cells, r²SCAN+rVV10 passed none and missed 1, as the members' records say. A doped cell is one arrangement in one shape of cell, either of which can decide the sign of a change."}], "members": [{"member": "n = 0", "r²SCAN+rVV10": 67.4, "PBEsol": 82.1, "LDA": 65.8}, {"member": "n = 1 in 4 formula units, Sr₇CaTi₄O₁₆", "note": "Its own record lists a doubt.", "r²SCAN+rVV10": 75.2, "PBEsol": 79.6, "LDA": 64.1}, {"member": "n = 2 in 4 formula units, Sr₆Ca₂Ti₄O₁₆", "note": "As the cell repeats, its added Ca atoms form endless sheets of sites under 4 Å apart. Its own record lists a doubt.", "r²SCAN+rVV10": 76.0, "PBEsol": 90.8, "LDA": 71.5}, {"member": "n = 4 in 4 formula units, Sr₄Ca₄Ti₄O₁₆", "note": "As the cell repeats, its added Ca atoms form endless sheets of sites under 4 Å apart.", "r²SCAN+rVV10": 62.3, "PBEsol": 73.3, "LDA": 58.0}], "agreement": {"margin": 2.1, "all methods": {"on_each_member's_sign": {"agree": 4, "disagree": 0}, "on_each_pair's_order": {"agree": 4, "disagree": 1, "too_close_to_tell": 1}}, "PBEsol against r²SCAN+rVV10": {"on_each_member's_sign": {"agree": 4, "disagree": 0}, "on_each_pair's_order": {"agree": 4, "disagree": 1, "too_close_to_tell": 1}, "mean_difference": 11.2, "mean_absolute_difference_as_percent_of_the_mean_size": 16.0, "mean_absolute_difference_in_changes_between_members_as_percent_of_their_mean_size": 71.4}, "LDA against r²SCAN+rVV10": {"on_each_member's_sign": {"agree": 4, "disagree": 0}, "on_each_pair's_order": {"agree": 4, "disagree": 0, "too_close_to_tell": 2}, "mean_difference": -5.38, "mean_absolute_difference_as_percent_of_the_mean_size": 7.7, "mean_absolute_difference_in_changes_between_members_as_percent_of_their_mean_size": 58.7}}}, {"quantity": "the gap, in eV", "methods_and_checks": [{"for": ["n = 0"], "about": "DFT in VASP at 0 K, in small ordered cells, from structures that the learned potential PET-MAD proposed. Each functional has its own relaxations, but for the hybrids and any G₀W₀, which are on the r²SCAN+rVV10 structures. Of the checks against measurements that bear on such cells, HSE06 passed 1 and missed none, as the members' records say."}, {"for": ["n = 1 in 4 formula units, Sr₇CaTi₄O₁₆", "n = 2 in 4 formula units, Sr₆Ca₂Ti₄O₁₆", "n = 4 in 4 formula units, Sr₄Ca₄Ti₄O₁₆"], "about": "DFT in VASP at 0 K, in small ordered cells, from structures that the learned potential PET-MAD proposed. Each functional has its own relaxations, but for the hybrids and any G₀W₀, which are on the r²SCAN+rVV10 structures. Of the checks against measurements that bear on such cells, HSE06 passed 1 and missed none, as the members' records say. A doped cell is one arrangement in one shape of cell, either of which can decide the sign of a change."}], "members": [{"member": "n = 0", "r²SCAN+rVV10": 2.43, "PBEsol": 2.0, "LDA": 1.99, "HSE06": 3.55, "dielectric-dependent hybrid": 3.82, "G₀W₀": 4.24}, {"member": "n = 1 in 4 formula units, Sr₇CaTi₄O₁₆", "note": "Its own record lists a doubt.", "r²SCAN+rVV10": 2.41, "PBEsol": 1.99, "LDA": 1.99, "HSE06": 3.53, "dielectric-dependent hybrid": 3.8}, {"member": "n = 2 in 4 formula units, Sr₆Ca₂Ti₄O₁₆", "note": "As the cell repeats, its added Ca atoms form endless sheets of sites under 4 Å apart. Its own record lists a doubt.", "r²SCAN+rVV10": 2.41, "PBEsol": 2.01, "LDA": 2.0, "HSE06": 3.53, "dielectric-dependent hybrid": 3.79}, {"member": "n = 4 in 4 formula units, Sr₄Ca₄Ti₄O₁₆", "note": "As the cell repeats, its added Ca atoms form endless sheets of sites under 4 Å apart.", "r²SCAN+rVV10": 2.49, "PBEsol": 2.11, "LDA": 2.09, "HSE06": 3.62, "dielectric-dependent hybrid": 3.88}], "agreement": {"margin": 0.02, "all methods": {"on_each_member's_sign": {"agree": 4, "disagree": 0}, "on_each_pair's_order": {"agree": 3, "disagree": 0, "too_close_to_tell": 3}}, "PBEsol against r²SCAN+rVV10": {"on_each_member's_sign": {"agree": 4, "disagree": 0}, "on_each_pair's_order": {"agree": 3, "disagree": 0, "too_close_to_tell": 3}, "mean_difference": -0.408, "mean_absolute_difference_as_percent_of_the_mean_size": 16.7, "mean_absolute_difference_in_changes_between_members_as_percent_of_their_mean_size": 65.4}, "LDA against r²SCAN+rVV10": {"on_each_member's_sign": {"agree": 4, "disagree": 0}, "on_each_pair's_order": {"agree": 3, "disagree": 0, "too_close_to_tell": 3}, "mean_difference": -0.418, "mean_absolute_difference_as_percent_of_the_mean_size": 17.1, "mean_absolute_difference_in_changes_between_members_as_percent_of_their_mean_size": 50.0}, "HSE06 against r²SCAN+rVV10": {"on_each_member's_sign": {"agree": 4, "disagree": 0}, "on_each_pair's_order": {"agree": 3, "disagree": 0, "too_close_to_tell": 3}, "mean_difference": 1.12, "mean_absolute_difference_as_percent_of_the_mean_size": 46.1, "mean_absolute_difference_in_changes_between_members_as_percent_of_their_mean_size": 11.5}, "dielectric-dependent hybrid against r²SCAN+rVV10": {"on_each_member's_sign": {"agree": 4, "disagree": 0}, "on_each_pair's_order": {"agree": 3, "disagree": 0, "too_close_to_tell": 3}, "mean_difference": 1.39, "mean_absolute_difference_as_percent_of_the_mean_size": 57.0, "mean_absolute_difference_in_changes_between_members_as_percent_of_their_mean_size": 11.5}}}]}